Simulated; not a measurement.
{"formula": "CaP6N12H4", "space_group": "Cmce", "property": "phonon spectrum", "method": {"name": "harmonic phonons by finite displacements in r²SCAN", "program": "The DFT code for the forces and phonopy 4.13 for the interpolation, with our own scripts for the force constants and sums", "known_error": "In our tests of r²SCAN on insulators without moments, the highest optical frequency at Γ, without any longitudinal shift, was typically 1.3% from the measured one (91 crystals) and the entropy at 298 K 1.2% (62), with nine in ten within about 6 and 4%, but one soft polar mode was 30% too low."}, "notes": ["The force constants are from frozen waves at 6 distinct wavevectors, on a superlattice that is at least 9 Å across. One 10.5 Å across wasn't run, since it might have passed our limits on one calculation's memory, time or number of runs.", "The LO–TO splitting is from Born charges and ε∞ found by perturbation theory with r²SCAN.", "The optical frequencies at Γ are without the shift of the longitudinal modes.", "On a superlattice under 10 Å across the displacements may be off by 5% or more, since it has few of the long waves on which they rest.", "The sums over the modes are given whether or not the crystal survives to each temperature, and leave out anharmonicity and thermal expansion.", "An instability between the calculated wavevectors could be missed, as could a weak one to a uniform strain.", "The Debye temperature is that of a Debye spectrum with the same mean frequency, and can lie far from the usual one, which rests on the sound waves.", "The dispersion's lines are in the reciprocal axes of the conventional cell, and run from Γ up to the wave that doubles the primitive cell. A point with * is interpolated, which is least sure for the lowest branches, and can make a real mode imaginary. At ζ = 0 the longitudinal modes have their shift for that direction. On a superlattice under 10 Å across, a low mode with * can be off by half or more, as one was in our test of HfVGe. Only the lowest and the highest modes are listed, and … stands for the rest.", "Wavevectors q are in the reciprocal axes of the conventional cell.", "The remaining notes are on the crystal's structure and ground state.", "The gap in r²SCAN is typically 20 to 30% too narrow, by our tests."], "values": {"has_imaginary_modes": false, "highest_frequency_cm-1": 3433, "optical_frequencies_at_gamma_cm-1": [57, 59, 83, 84, 105, 114, 115, 118, 152, 153, 167, 172, 174, 174, 188, 198, 200, 200, 204, 240, 261, 265, 266, 270, 277, 283, 286, 337, 338, 339, 341, 363, 367, 368, 368, 371, 371, 381, 388, 403, 408, 412, 414, 421, 422, 423, 425, 428, 429, 440, 442, 445, 448, 449, 455, 501, 501, 556, 559, 563, 565, 578, 580, 583, 584, 594, 613, 660, 660, 663, 663, 683, 683, 710, 721, 729, 729, 775, 775, 776, 777, 798, 820, 821, 832, 832, 837, 843, 843, 844, 850, 861, 870, 879, 880, 910, 910, 913, 914, 940, 1013, 1027, 1027, 1090, 1090, 1090, 1091, 1107, 1107, 1108, 1108, 1137, 1137, 1162, 1163, 1165, 1165, 1241, 1249, 1294, 1294, 1317, 1317, 1352, 1371, 1371, 1384, 3401, 3401, 3402, 3402, 3407, 3408, 3410, 3413], "highest_longitudinal_frequency_at_gamma_cm-1": 3418, "frequencies_at_zone_boundary_cm-1": {"q = (0, 0, 1/2)": [34, 34, 35, 35, 58, 58, 102, 102, 103, 103, 143, 143, 171, 171, 171, 171, 174, 174, 194, 194, 205, 205, 262, 262, 269, 269, 276, 276, 284, 284, 338, 338, 340, 340, 365, 365, 367, 367, 371, 371, 387, 387, 405, 405, 415, 415, 420, 420, 427, 427, 427, 427, 441, 441, 446, 446, 452, 452, 501, 501, 558, 558, 564, 564, 579, 579, 584, 584, 613, 613, 660, 660, 663, 663, 683, 683, 721, 721, 729, 729, 775, 775, 776, 776, 820, 820, 832, 832, 835, 835, 843, 843, 847, 847, 870, 870, 880, 880, 910, 910, 914, 914, 1013, 1013, 1027, 1027, 1090, 1090, 1091, 1091, 1107, 1107, 1108, 1108, 1137, 1137, 1163, 1163, 1165, 1165, 1249, 1249, 1294, 1294, 1317, 1317, 1371, 1371, 1384, 1384, 3401, 3401, 3402, 3402, 3407, 3407, 3413, 3413], "q = (1, 0, 0)": [74, 84, 128, 131, 145, 152, 154, 155, 157, 165, 169, 178, 182, 183, 185, 195, 200, 200, 205, 208, 213, 215, 224, 228, 272, 286, 288, 298, 310, 317, 319, 323, 325, 331, 332, 334, 352, 354, 388, 392, 396, 396, 396, 397, 400, 402, 418, 421, 429, 437, 459, 462, 464, 466, 469, 470, 475, 479, 485, 486, 501, 502, 502, 503, 542, 543, 573, 575, 632, 633, 677, 678, 692, 694, 701, 703, 708, 709, 711, 712, 730, 731, 731, 735, 811, 812, 837, 837, 838, 839, 844, 845, 851, 852, 872, 872, 885, 891, 897, 905, 944, 945, 958, 959, 961, 963, 1081, 1081, 1082, 1082, 1137, 1137, 1186, 1196, 1198, 1198, 1200, 1213, 1214, 1219, 1227, 1232, 1308, 1314, 1330, 1334, 1340, 1343, 1346, 1349, 3401, 3401, 3402, 3402, 3408, 3408, 3433, 3433], "q = (1, 0, 1/2)": [79, 79, 131, 131, 149, 149, 153, 153, 156, 156, 181, 181, 182, 182, 188, 188, 201, 201, 202, 202, 220, 220, 222, 222, 279, 279, 293, 293, 314, 314, 323, 323, 327, 327, 333, 333, 354, 354, 390, 390, 396, 396, 397, 397, 401, 401, 420, 420, 433, 433, 460, 460, 465, 465, 470, 470, 477, 477, 486, 486, 501, 501, 502, 502, 542, 542, 574, 574, 632, 632, 677, 677, 693, 693, 702, 702, 708, 708, 712, 712, 730, 730, 733, 733, 812, 812, 837, 837, 838, 838, 845, 845, 852, 852, 872, 872, 888, 888, 902, 902, 944, 944, 958, 958, 962, 962, 1081, 1081, 1082, 1082, 1137, 1137, 1189, 1189, 1197, 1197, 1208, 1208, 1216, 1216, 1230, 1230, 1311, 1311, 1332, 1332, 1341, 1341, 1348, 1348, 3401, 3401, 3402, 3402, 3408, 3408, 3433, 3433], "q = (1/2, 1/2, 0)": [96, 96, 117, 117, 138, 138, 141, 141, 167, 167, 170, 170, 178, 178, 187, 187, 200, 200, 261, 261, 264, 264, 286, 286, 293, 293, 313, 313, 320, 320, 345, 345, 359, 359, 371, 371, 376, 376, 410, 410, 413, 413, 434, 434, 436, 436, 442, 442, 444, 444, 451, 451, 452, 452, 466, 466, 469, 469, 514, 514, 519, 519, 543, 543, 543, 543, 555, 555, 556, 556, 588, 588, 588, 588, 714, 714, 716, 716, 749, 749, 752, 752, 785, 785, 789, 789, 813, 813, 822, 822, 836, 836, 854, 854, 897, 897, 903, 903, 925, 925, 926, 926, 931, 931, 931, 931, 1093, 1093, 1094, 1094, 1178, 1178, 1191, 1191, 1200, 1200, 1212, 1212, 1234, 1234, 1240, 1240, 1310, 1310, 1311, 1311, 1346, 1346, 1347, 1347, 3403, 3403, 3403, 3403, 3411, 3411, 3411, 3411], "q = (1/2, 1/2, 1/2)": [98, 98, 112, 112, 138, 138, 153, 153, 157, 157, 173, 173, 174, 174, 190, 190, 201, 201, 258, 258, 266, 266, 287, 287, 291, 291, 316, 316, 318, 318, 345, 345, 359, 359, 371, 371, 376, 376, 410, 410, 414, 414, 434, 434, 436, 436, 442, 442, 444, 444, 452, 452, 452, 452, 465, 465, 470, 470, 514, 514, 519, 519, 543, 543, 543, 543, 555, 555, 556, 556, 587, 587, 588, 588, 714, 714, 716, 716, 749, 749, 752, 752, 785, 785, 789, 789, 813, 813, 822, 822, 836, 836, 854, 854, 897, 897, 902, 902, 925, 925, 926, 926, 931, 931, 931, 931, 1093, 1093, 1094, 1094, 1178, 1178, 1191, 1191, 1200, 1200, 1212, 1212, 1234, 1234, 1240, 1240, 1310, 1310, 1311, 1311, 1346, 1346, 1346, 1346, 3403, 3403, 3403, 3403, 3411, 3411, 3411, 3411]}, "dispersion_cm-1": {"(ζ, 0, 0)": {"ζ = 0": [0, 0, 0, 57, 59, 83, 84, 105, 114, 115, 118, 152, 153, 172, 174, 174, 180, "…", 3407, 3407, 3410, 3413, 3418], "ζ = 1/2*": [76, 85, 99, 102, 114, 117, 121, 131, 144, 156, 167, 168, 168, 174, 176, "…", 3406, 3406, 3407, 3425, 3428], "ζ = 1": [74, 84, 128, 131, 145, 152, 154, 155, 157, 165, 169, 178, 182, 183, 185, "…", 3402, 3408, 3409, 3433, 3433]}, "(0, ζ, 0)": {"ζ = 0": [0, 0, 0, 57, 59, 83, 84, 105, 114, 115, 118, 152, 154, 167, 172, 174, 188, "…", 3402, 3407, 3408, 3410, 3413], "ζ = 1/2*": [105, 122, 124, 126, 126, 136, 143, 161, 162, 166, 171, 178, 187, 194, 197, 200, "…", 3402, 3407, 3408, 3418, 3418], "ζ = 1": [74, 84, 128, 131, 145, 152, 154, 155, 157, 165, 169, 178, 182, 183, 185, "…", 3402, 3408, 3409, 3433, 3433]}, "(0, 0, ζ)": {"ζ = 0": [0, 0, 0, 57, 59, 83, 84, 105, 114, 115, 118, 152, 153, 167, 172, 174, 174, "…", 3402, 3407, 3407, 3413, 3413], "ζ = 1/4*": [17, 18, 29, 49, 51, 84, 91, 91, 111, 113, 130, 150, 159, 168, 172, "…", 3402, 3402, 3407, 3407, 3413, 3413], "ζ = 1/2": [34, 34, 35, 35, 58, 58, 102, 102, 103, 103, 143, 143, 171, 171, 171, 171, 174, 174, 194, 194, 205, 205, 262, 262, 269, 269, 276, 276, 284, 284, "…", 1384, 1384, 3401, 3401, 3402, 3402, 3407, 3407, 3413, 3413]}}, "density_of_states": {"bin_width_cm-1": 200, "percent_of_modes": [12, 19, 20, 11, 15, 8, 9, 0, 0, 0, 0, 0, 0, 0, 0, 0, 0, 6]}, "mean_frequency_cm-1": 796, "mean_frequency_by_element_cm-1": {"Ca": 189, "P": 589, "N": 665, "H": 1652}, "debye_temperature_of_the_mean_frequency_K": 1527, "widest_gap_cm-1": 2017, "branch_groups": [{"branches": 106, "range_cm-1": [0, 1029], "kinetic_energy_percent": {"N": 54, "P": 31}}, {"branches": 16, "range_cm-1": [1081, 1285], "kinetic_energy_percent": {"N": 80, "P": 18}}, {"branches": 8, "range_cm-1": [1293, 1384], "kinetic_energy_percent": {"H": 76, "N": 21}}, {"branches": 8, "range_cm-1": [3401, 3433], "kinetic_energy_percent": {"H": 93}}], "zero_point_energy_meV_per_atom": 148.0, "vibrational_free_energy_meV_per_atom": {"50 K": 148, "100 K": 147, "200 K": 144, "298 K": 136, "600 K": 86, "1000 K": -25}, "vibrational_entropy_J_per_K_mol_atoms": {"50 K": 0.4, "100 K": 1.8, "200 K": 5.8, "298 K": 10.0, "600 K": 21.1, "1000 K": 31.6}, "isochoric_heat_capacity_J_per_K_mol_atoms": {"50 K": 1.0, "100 K": 3.5, "200 K": 8.6, "298 K": 12.5, "600 K": 18.9, "1000 K": 21.8}, "isochoric_specific_heat_at_298_K_J_per_g_K": 0.721, "mean_on_site_force_constant_N_per_m": {"Ca": 98, "P": 812, "N": 515, "H": 251}, "rms_displacement_along_one_axis_at_298_K_Å": {"Ca": 0.084, "P": 0.06, "N": 0.078, "H": 0.167}, "rms_displacement_along_one_axis_at_0_K_Å": {"Ca": 0.05, "P": 0.038, "N": 0.054, "H": 0.141}, "rms_displacement_by_axis_at_298_K_Å": {"Ca": {"a": 0.086, "b": 0.087, "c": 0.079}, "P": {"a": 0.063, "b": 0.055, "c": 0.062}, "N": {"a": 0.081, "b": 0.075, "c": 0.077}, "H": {"a": 0.117, "b": 0.229, "c": 0.131}}}, "structure": {"cell": {"a": 8.618, "b": 4.91, "c": 22.331}, "sites": [["Ca", "4a", 0, 0, 0], ["P", "8f", 0, 0.0816, 0.2869], ["P", "16g", 0.164, 0.0051, 0.5936], ["N", "8f", 0, 0.0998, 0.4311], ["N", "8f", 0, 0.0968, 0.7725], ["N", "16g", 0.1501, 0.009, 0.3307], ["N", "16g", 0.1946, 0.185, 0.0728], ["H", "16g", 0.2548, 0.001, 0.6904]], "relaxed_in": "r²SCAN", "starting_structure": "a calculated one from the Materials Project"}, "ground_state": {"method": "r²SCAN", "program": "dft", "energy_above_hull_meV_per_atom": 0, "magnetic_order": "none"}, "notes_on_the_results": {"notes": ["The zone's boundary is listed only where a wave doubles the cell. The softest mode there has 48% of its kinetic energy on P and 43% on N, and moves the atoms mostly along a."]}, "run_times": {"this_property": ["r²SCAN single point, 170 runs: from 20 s (46 atoms, 64 k-points) to 75 s (92 atoms, 32 k-points) on 16 vCPUs, summing to 1.7 h.", "r²SCAN DFPT permittivity and Born charges with their ground state (46 atoms, 25 k-points, further k-points of its own for the field's response): 29 s on 16 vCPUs (AMD EPYC).", "phonopy, phonon spectrum and thermal properties from given force constants (46 atoms): 59 s on 4 vCPUs (Intel Xeon).", "phonopy, phonon density of states from given force constants (46 atoms): 17 s on 4 vCPUs (Intel Xeon).", "phonopy, phonon dispersion from given force constants (46 atoms): 3 s on 4 vCPUs (Intel Xeon).", "Together these used 27 vCPU-hours."]}}